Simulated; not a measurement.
{"formula": "Na3FeSe3", "space_group": "P2_1/c", "property": "Bader charges", "method": {"name": "r²SCAN, with Bader's analysis of the density", "program": "our DFT code", "known_error": "In our tests on over 100 crystals, our DFT code's and VASP's mean charges of an element differed by 0.01 e in the median, and by about 0.3 e at most, in perchlorates, where our DFT code's match a calculation with all the electrons."}, "notes": ["Sites are numbered by element in the order of the structure's list, and are given only where an element's atoms differ by 0.05 e or more.", "A Bader charge is not an oxidation state: in a salt it's usually smaller, and in an alloy it also counts how the atoms share the space.", "Our own script averages the atoms' charges, and gives any maximum of the density on a bond between two like atoms of a non-metal or metalloid to those atoms.", "The remaining notes are on the crystal's structure and ground state.", "r²SCAN can choose the wrong magnetic order, or give one to a crystal that really has none."], "caution": "The crystal's structure or ground state is in some doubt; see the notes after the results.", "values": {"mean_charges_e": {"Na": 0.86, "Fe": 0.98, "Se": -1.18}, "charges_of_unlike_sites_e": {"Se1": -1.03, "Se2": -1.26, "Se3": -1.25}, "mean_basin_volumes_Å3": {"Na": 10.1, "Fe": 12.8, "Se": 43.2}}, "structure": {"cell": {"a": 7.423, "b": 7.15, "c": 14.949, "beta": 119.47}, "sites": [["Na", "4e", 0.005, 0.0116, 0.2777], ["Na", "4e", 0.3803, 0.0114, 0.5952], ["Na", "4e", 0.4457, 0.5106, 0.6114], ["Fe", "4e", 0.0002, 0.6312, 0.4224], ["Se", "4e", 0.0099, 0.206, 0.9254], ["Se", "4e", 0.3009, 0.2299, 0.228], ["Se", "4e", 0.301, 0.7494, 0.4256]], "relaxed_in": "r²SCAN", "starting_structure": "a measured one from the Crystallography Open Database"}, "ground_state": {"method": "r²SCAN", "program": "our DFT code", "energy_above_hull_meV_per_atom": 0, "magnetic_order": "antiferromagnetic"}, "notes_on_the_results": {"notes": ["The remaining notes are on the crystal's structure and ground state.", "Without a U, the gap in r²SCAN of a compound with moments on an open d shell can be several times too narrow."]}, "run_times": {"this_property": ["Our DFT code, r²SCAN single point with Bader charges (28 atoms, 60 k-points, spin-polarised): 1.7 min on 16 vCPUs (AMD EPYC)."]}}